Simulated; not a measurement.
{"formula": "LaMg6Zn6", "space_group": "Immm", "property": "electric field gradients and quadrupole couplings", "method": {"name": "r²SCAN", "program": "dft", "known_error": "In our tests on 74 crystals, 83 quadrupole couplings of various elements lay typically 10% from the measured ones, and within 25% four times in five, though small ones can be far off."}, "caution": "Some of these results are doubtful; see the notes after them.", "structure": {"cell": {"a": 5.383, "b": 9.468, "c": 9.595}, "sites": [["La", "2a", 0, 0, 0], ["Mg", "4g", 0, 0.3498, 0], ["Mg", "4h", 0, 0.2982, 0.5], ["Mg", "4i", 0, 0, 0.3469], ["Zn", "4j", 0.5, 0, 0.2223], ["Zn", "8k", 0.25, 0.25, 0.25]], "relaxed_in": "r²SCAN", "starting_structure": "a calculated one from the Alexandria database"}, "values": {"sites": null}, "ground_state": {"method": "r²SCAN", "program": "dft", "energy_above_hull_meV_per_atom": 0, "magnetic_order": "none"}, "notes_on_the_results": {"notes": ["The gradients are for atoms at rest. Vzz is the tensor's principal value of largest size, in 10²¹ V/m², and η its asymmetry. C_Q is the size of eQVzz/h, for ¹³⁹La, which has spin 7/2 and Q = +206 mb (Stone, IAEA, INDC(NDS)-0833, 2021). A site's number counts its element's sites in the structure's order. None is given as a value, since a gradient at La didn't settle.", "The gradient at La didn't settle, since its Vzz of about −0.38 changes by 0.90 on a coarser mesh of k-points.", "Vzz at other sites: Mg1 −0.33, Mg2 +0.70, Mg3 +0.25, Zn1 −1.12 (with η = 0.91, so of unsure sign), Zn2 −1.86. Vzz at Mg3 and Zn2 is unsure, since it changes much with the k-points.", "At another element's site that isn't called unsure, a coarser mesh of k-points may change the gradient by up to a quarter, or by 0.04 × 10²¹ V/m² where it is small."]}, "run_times": {"this_property": ["r²SCAN single point with electric field gradients, 2 runs (13 atoms): 12 s (360 k-points) and 17 s (768 k-points) on 16 vCPUs (AMD EPYC)."]}}